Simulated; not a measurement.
{"formula": "PbTm2S4", "space_group": "Pnma", "property": "electric field gradients and quadrupole couplings", "method": {"name": "r²SCAN", "program": "our DFT code", "known_error": "In our tests on 74 crystals, 83 quadrupole couplings of various elements lay typically 10% from the measured ones, and within 25% four times in five, though small ones can be far off."}, "notes": ["The gradients are for atoms at rest. Vzz is the tensor's principal value of largest size. A coupling is the size of eQVzz/h, for the isotope's tabulated quadrupole moment Q (Stone, IAEA, INDC(NDS)-0833, 2021). A site's number counts its element's sites in the structure's order.", "Spin–orbit coupling is left out, which can move the gradients at and beside Pb. In our tests it moved some heavy elements' by next to nothing, and Bi's in Bi₂Se₃ by over half.", "We haven't compared a gradient at Pb with measurement, so the known error doesn't cover it.", "Any hyperfine field from the 4f moments of Tm is left out.", "The remaining notes are on the crystal's structure and ground state.", "Tm is calculated as trivalent, with its 4f electrons held in the core, so their moment and levels are left out. Its PAW file is pslibrary's, regenerated with an added f projector that was set by agreement with VASP.", "Tm's empty 4f level may really lie below the conduction band, and narrow the gap.", "The gap in r²SCAN is usually too narrow, unless a real 4f level lies inside it.", "With spin–orbit coupling a gap in r²SCAN is usually too narrow, so it needn't be nearer the real one than the gap without.", "The ground state's values with spin–orbit coupling are our DFT code's without it, plus the changes that VASP finds in r²SCAN, since our DFT code can't add it with our PAW files that hold 4f electrons in the core."], "caution": "Some of these results are doubtful; see the notes after them.", "structure": {"cell": {"a": 11.952, "b": 3.919, "c": 14.238}, "sites": [["Pb", "4c", 0.2268, 0.25, 0.1634], ["Tm", "4c", 0.0599, 0.25, 0.3903], ["Tm", "4c", 0.0838, 0.25, 0.8997], ["S", "4c", 0.0882, 0.25, 0.576], ["S", "4c", 0.2948, 0.25, 0.832], ["S", "4c", 0.3742, 0.25, 0.5274], ["S", "4c", 0.4806, 0.25, 0.2871]], "relaxed_in": "r²SCAN", "starting_structure": "a calculated one from the Materials Project"}, "values": {"sites": {"Pb": {"Vzz_1e21_V_per_m2": -3.37, "asymmetry": 0.91}, "Tm1": {"Vzz_1e21_V_per_m2": null}, "Tm2": {"Vzz_1e21_V_per_m2": null}, "S1": {"Vzz_1e21_V_per_m2": -2.51, "asymmetry": 0.24, "Vzz_axis": "at 34° to its shortest bond (to Tm)", "isotope": "33S", "quadrupole_coupling_size_MHz": 4.21, "highest_NQR_line_MHz": 2.13}, "S2": {"Vzz_1e21_V_per_m2": -3.0, "asymmetry": 0.68, "Vzz_axis": "towards a neighbouring Tm", "isotope": "33S", "quadrupole_coupling_size_MHz": 5.04, "highest_NQR_line_MHz": 2.71}, "S3": {"Vzz_1e21_V_per_m2": -3.65, "asymmetry": 0.24, "Vzz_axis": "towards a neighbouring Tm", "isotope": "33S", "quadrupole_coupling_size_MHz": 6.12, "highest_NQR_line_MHz": 3.09}, "S4": {"Vzz_1e21_V_per_m2": 4.01, "asymmetry": 0.58, "Vzz_axis": "at 82° to its shortest bond (to Tm)", "isotope": "33S", "quadrupole_coupling_size_MHz": 6.74, "highest_NQR_line_MHz": 3.55}}}, "ground_state": {"method": "r²SCAN", "program": "our DFT code", "energy_above_hull_meV_per_atom": 0, "magnetic_order_without_4f_moments": "none"}, "notes_on_the_results": {"notes": ["In 10²¹ V/m², Vzz comes out as +6.07 (asymmetry 0.70) at Tm1 and +1.92 (asymmetry 0.76) at Tm2. That isn't given as a value, since the 4f electrons are frozen as a round shell, which leaves out their own gradient.", "By Löwdin's projections, S2's p orbital along the axis of Vzz holds 1.64 electrons, and the two across it 1.59 each on average; S3's p orbital along the axis of Vzz holds 1.65 electrons, and the two across it 1.57 each on average; S4's p orbital along the axis of Vzz holds 1.56 electrons, and the two across it 1.63 each on average. These counts move charge from anions to cations, so they compare only between sites with like neighbours, and to about 0.03 electron. In our tests an imbalance of under 0.2 electron followed the gradient poorly.", "Where the asymmetry is near 1, Vzz's sign and axis say little.", "The remaining notes are on the crystal's structure and ground state.", "The ground state's band edges weren't searched for again with spin–orbit coupling, so its gap with that may be too wide."]}, "run_times": {"this_property": ["Our DFT code, r²SCAN single point with electric field gradients (28 atoms, 56 k-points): 14 s on 16 vCPUs (AMD EPYC).", "Our DFT code, r²SCAN single point (28 atoms, 56 k-points): 23 s on 16 vCPUs (AMD EPYC).", "Together these used 9.9 vCPU-minutes."]}}